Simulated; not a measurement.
{"material": "amorphous Al₅₂Mg₂₄Zr₂₄ oxide", "family": "silicate glasses and oxynitrides", "design": {"base": "Al", "second": "Mg", "second_percent": 24, "third": "Zr", "third_percent": 24, "fourth": null, "fourth_percent": 0, "nitrogen": 0}, "nominal_atomic_percent": {"Al": 20.8, "Mg": 9.6, "O": 60.0, "Zr": 9.6}, "method": "One cell of this glass, which learned potentials quenched from the melt and DFT then relaxed. One cell's values scatter about the glass's. Springs kept the hot anions from pairing. So fast a quench leaves more disorder than a real glass has, and the composition may really crystallise or unmix. VASP then calculated the cells in r²SCAN+rVV10 at one k-point, without spin. A cell counts as relaxed if no force is over 0.15 eV/Å. A learned potential proposes how the ions follow a strain or a field, and directions in which it slides are pinned. That can leave one cell's modulus a fifth too high. The moduli are Voigt's averages, an upper bound. Neighbours are counted within 1.32 times the cation's usual distance to its three nearest anions, and their means are over the cations. The mean bond length averages each kind of bond's median. The formation energy is from the elements' crystals and molecules, whose runs had their own cutoff and k-meshes, with no correction. The electrons' responses are plain r²SCAN's. The spectrum is of independent electrons on a finer mesh, with the empty bands raised by HSE06's shift. Tauc's line is fitted where α is 30,000 to 200,000 per cm, and no gap is given where it ends well below the cells' lowest transitions. The index is at 633 nm, from ε∞ in a finite field, with that spectrum's dispersion.", "check_against_measurements": {"summary": "Against measurements on dense films and bulk glasses of oxides and oxynitrides, this method's mean error, and its root-mean-square error in a change, were: density 1% low and 5% (45 cases); Young's modulus 18% low and 21% (29 cases); index 1% high and 3% (34 cases); dielectric constant κ 3% low and 37% (76 cases); Tauc gap 13% low and 23% (31 cases, and 1 with no value). Over amorphous materials of all sorts, they were 1% high and 2% for 50 bond lengths, and 1% high and 13% for 53 coordination numbers. No formation energy or thermal conductivity was compared.", "properties": {"density": {"bar": "met", "least_change_taken_as_resolved": "12%"}, "Young's modulus": {"bar": "missed, with an error in a change of 21% (23% among films), against a bar of 11% and 64% for predicting no change", "least_change_taken_as_resolved": "26%"}, "refractive index": {"bar": "missed, with an error in a change of 4.1% among films, against a bar of 3.5% and 19% for predicting no change", "least_change_taken_as_resolved": "7%"}, "dielectric constant κ": {"bar": "missed, with an error in a change of 37% (45% among films), against a bar of 15% and 90% for predicting no change", "least_change_taken_as_resolved": "57%"}, "Tauc gap": {"bar": "missed, with an error in a change of 23%, against a bar of 9% and 39% for predicting no change", "least_change_taken_as_resolved": "26%"}, "mean bond length": {"bar": "missed, with an error in a change of 2.7% among films, against a bar of 2% and 22% for predicting no change", "least_change_taken_as_resolved": "4%"}, "mean coordination number": {"bar": "missed, with an error in a change of 13% (15% among films), against a bar of 10% and 69% for predicting no change", "least_change_taken_as_resolved": "17%"}}}, "atoms_in_the_cell": {"Al": 22, "Mg": 10, "O": 63, "Zr": 10}, "density_g_per_cm3": 3.744, "youngs_modulus_gpa": 130.885, "mean_coordination": 5.024, "mean_bond_length_angstrom": 1.952, "formation_energy_ev_per_atom": -3.276, "bulk_modulus_gpa": 96.134, "shear_modulus_gpa": 51.404, "failures": [], "structure_from_the_learned_potential": {"cubic_cell_side_angstrom": 10.691, "positions_angstrom": {"Al": [[8.865, 5.067, 3.388], [6.94, 10.302, 3.774], [2.223, 10.568, 5.262], [1.545, 1.393, 2.828], [8.697, 4.001, 6.011], [6.637, 2.943, 2.968], [4.956, 1.786, 9.997], [2.337, 3.366, 9.071], [7.869, 9.794, 0.447], [10.393, 10.364, 1.631], [4.52, 7.955, 7.685], [4.208, 8.524, 4.309], [3.209, 3.548, 6.041], [2.223, 6.173, 7.29], [10.637, 6.767, 5.22], [2.474, 10.341, 0.164], [4.521, 0.878, 3.935], [5.857, 2.965, 7.265], [7.624, 2.133, 0.221], [7.452, 6.093, 7.817], [9.994, 3.449, 8.974], [7.141, 7.215, 10.561]], "Mg": [[0.736, 2.282, 6.157], [10.52, 3.076, 0.987], [8.694, 8.311, 3.262], [9.054, 1.877, 3.588], [10.234, 6.15, 8.435], [3.692, 0.494, 7.47], [10.465, 0.95, 9.55], [4.674, 8.967, 10.251], [3.487, 3.251, 1.709], [6.336, 10.45, 8.699]], "O": [[6.227, 3.044, 10.344], [8.401, 0.325, 4.675], [7.376, 10.327, 7.151], [4.298, 7.714, 5.855], [3.657, 5.381, 0.54], [1.535, 3.053, 2.055], [10.509, 8.719, 2.284], [0.85, 2.828, 9.815], [1.156, 6.702, 3.925], [4.06, 0.327, 10.547], [3.819, 7.561, 2.861], [4.64, 9.58, 8.29], [9.774, 5.248, 4.914], [7.325, 5.142, 6.349], [7.78, 9.825, 2.226], [7.537, 2.608, 6.9], [9.896, 9.799, 7.252], [5.372, 4.489, 8.089], [0.573, 7.475, 9.581], [0.66, 6.761, 6.816], [10.408, 1.311, 2.296], [5.127, 9.902, 3.738], [3.307, 5.318, 6.285], [9.515, 10.442, 0.127], [1.365, 6.541, 1.306], [9.676, 8.156, 5.008], [9.565, 4.457, 7.602], [2.011, 10.169, 6.925], [1.574, 10.526, 1.672], [10.243, 1.836, 7.807], [3.738, 0.796, 5.505], [5.388, 3.799, 2.127], [1.122, 0.978, 4.545], [6.076, 6.342, 0.936], [6.172, 1.419, 3.721], [10.018, 5.043, 10.155], [7.184, 8.687, 4.624], [6.941, 0.593, 10.41], [2.518, 9.217, 4.214], [6.174, 7.218, 7.276], [3.37, 1.524, 2.819], [4.545, 7.005, 9.406], [7.226, 5.807, 9.506], [6.588, 8.855, 10.205], [7.8, 3.818, 3.992], [9.142, 2.477, 10.176], [8.641, 6.525, 2.505], [8.703, 7.858, 0.274], [4.949, 3.431, 5.78], [2.688, 7.697, 8.047], [7.905, 2.348, 1.907], [5.239, 1.558, 8.233], [10.16, 4.561, 2.267], [8.771, 7.218, 7.681], [2.096, 5.142, 8.758], [9.646, 2.583, 5.368], [2.898, 8.614, 0.437], [1.335, 10.397, 9.521], [2.553, 2.63, 7.445], [5.866, 6.028, 4.09], [3.687, 3.044, 10.183], [3.214, 4.791, 3.132], [1.723, 3.591, 5.085]], "Zr": [[0.85, 9.014, 8.089], [5.334, 4.928, 10.067], [8.773, 1.022, 6.564], [10.028, 6.461, 0.878], [5.36, 5.722, 5.907], [4.829, 5.816, 2.441], [8.213, 8.646, 6.335], [1.814, 8.192, 2.534], [2.527, 6.752, 10.17], [1.323, 4.646, 3.433]]}}, "structure_relaxed_by_dft": {"cubic_cell_side_angstrom": 10.693, "positions_angstrom": {"Al": [[8.863, 5.072, 3.388], [6.937, 10.298, 3.778], [2.217, 10.567, 5.269], [1.551, 1.393, 2.829], [8.692, 4.004, 6.001], [6.641, 2.947, 2.992], [4.961, 1.786, 10.003], [2.335, 3.367, 9.074], [7.874, 9.789, 0.441], [10.408, 10.365, 1.62], [4.518, 7.952, 7.693], [4.209, 8.52, 4.312], [3.207, 3.55, 6.038], [2.218, 6.174, 7.294], [10.643, 6.772, 5.22], [2.482, 10.346, 0.17], [4.527, 0.881, 3.942], [5.853, 2.959, 7.256], [7.626, 2.132, 0.232], [7.465, 6.096, 7.809], [9.99, 3.458, 8.982], [7.142, 7.215, 10.559]], "Mg": [[0.737, 2.287, 6.156], [10.521, 3.081, 0.984], [8.7, 8.322, 3.268], [9.063, 1.849, 3.589], [10.233, 6.155, 8.439], [3.693, 0.483, 7.477], [10.472, 0.955, 9.547], [4.672, 8.966, 10.254], [3.487, 3.256, 1.712], [6.33, 10.459, 8.698]], "O": [[6.229, 3.045, 10.356], [8.411, 0.299, 4.682], [7.374, 10.346, 7.151], [4.29, 7.712, 5.862], [3.658, 5.369, 0.532], [1.533, 3.053, 2.055], [10.513, 8.718, 2.27], [0.848, 2.832, 9.822], [1.156, 6.708, 3.923], [4.071, 0.327, 10.558], [3.826, 7.565, 2.861], [4.637, 9.581, 8.294], [9.783, 5.251, 4.912], [7.333, 5.153, 6.34], [7.773, 9.827, 2.224], [7.535, 2.612, 6.896], [9.9, 9.815, 7.264], [5.381, 4.488, 8.075], [0.569, 7.472, 9.588], [0.659, 6.77, 6.819], [10.416, 1.308, 2.29], [5.127, 9.903, 3.749], [3.306, 5.315, 6.296], [9.521, 10.449, 0.123], [1.37, 6.541, 1.309], [9.692, 8.167, 5.006], [9.556, 4.464, 7.605], [2.006, 10.171, 6.935], [1.583, 10.529, 1.679], [10.242, 1.852, 7.808], [3.741, 0.781, 5.511], [5.385, 3.792, 2.148], [1.124, 0.982, 4.546], [6.074, 6.337, 0.922], [6.184, 1.414, 3.737], [10.022, 5.051, 10.16], [7.183, 8.681, 4.627], [6.948, 0.592, 10.409], [2.518, 9.215, 4.221], [6.168, 7.21, 7.284], [3.375, 1.524, 2.821], [4.545, 7.004, 9.405], [7.231, 5.809, 9.499], [6.586, 8.856, 10.208], [7.808, 3.822, 4.01], [9.139, 2.482, 10.182], [8.65, 6.537, 2.507], [8.701, 7.87, 0.268], [4.946, 3.426, 5.773], [2.684, 7.695, 8.058], [7.905, 2.35, 1.921], [5.235, 1.563, 8.235], [10.16, 4.567, 2.266], [8.778, 7.229, 7.676], [2.088, 5.14, 8.76], [9.65, 2.581, 5.363], [2.899, 8.617, 0.428], [1.337, 10.402, 9.535], [2.547, 2.634, 7.444], [5.867, 6.021, 4.092], [3.686, 3.036, 10.178], [3.207, 4.808, 3.122], [1.723, 3.6, 5.081]], "Zr": [[0.846, 9.012, 8.099], [5.341, 4.929, 10.052], [8.78, 1.027, 6.568], [10.036, 6.475, 0.879], [5.36, 5.731, 5.916], [4.836, 5.813, 2.438], [8.224, 8.666, 6.332], [1.821, 8.19, 2.54], [2.531, 6.744, 10.18], [1.315, 4.651, 3.426]]}}, "run_times": ["melt and quench on the learned potential PET-MAD-S 1.6 (with VASP's single points, to correct its pressure), 6 runs (98 to 105 atoms): 5,794 to 7,471 s each on 4 vCPUs (AMD EPYC).", "r²SCAN+rVV10 relaxation in VASP, 6 runs (98 to 105 atoms): 188 to 360 s each on 16 vCPUs (AMD EPYC, Intel Xeon).", "r²SCAN response to a field in VASP, 4 runs (98 to 105 atoms): 567 to 1,304 s each on 16 vCPUs (AMD EPYC, Intel Xeon).", "r²SCAN+rVV10 force constants in VASP, 4 runs (98 to 105 atoms): 478 to 838 s each on 16 vCPUs (AMD EPYC, Intel Xeon).", "r²SCAN+rVV10 elastic constants in VASP, 6 runs (98 to 105 atoms): 582 to 1,129 s each on 16 vCPUs (AMD EPYC, Intel Xeon).", "HSE06 levels in VASP, 4 runs (98 to 105 atoms): 107 to 226 s each on 16 vCPUs (AMD EPYC, Intel Xeon).", "r²SCAN optical spectrum in VASP, 4 runs (98 to 105 atoms): 330 to 720 s each on 16 vCPUs (AMD EPYC, Intel Xeon)."]}